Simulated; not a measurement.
{"formula": "Ti3RhSi3", "space_group": "Cmcm", "property": "electric field gradients and quadrupole couplings", "method": {"name": "r²SCAN", "program": "dft", "known_error": "In our tests on 74 crystals, 83 quadrupole couplings of various elements lay typically 10% from the measured ones, and within 25% four times in five, though small ones can be far off."}, "notes": ["The gradients are for atoms at rest. Vzz is the tensor's principal value of largest size. A coupling is the size of eQVzz/h, for the isotope's tabulated quadrupole moment Q (Stone, IAEA, INDC(NDS)-0833, 2021). A site's number counts its element's sites in the structure's order."], "caution": "Some of these results are doubtful; see the notes after them.", "values": {"sites": {"Ti1": {"Vzz_1e21_V_per_m2": 1.54, "asymmetry": 0.19, "Vzz_axis": "along a", "isotope": "49Ti", "quadrupole_coupling_size_MHz": 9.2, "highest_NQR_line_MHz": 1.96}, "Ti2": {"Vzz_1e21_V_per_m2": -1.42, "asymmetry": 0.4, "Vzz_axis": "at 64° to its shortest bond (to Si)", "isotope": "49Ti", "quadrupole_coupling_size_MHz": 8.51, "highest_NQR_line_MHz": 1.79}, "Rh": {"Vzz_1e21_V_per_m2": 4.0, "asymmetry": 0.87}, "Si1": {"Vzz_1e21_V_per_m2": -0.97, "asymmetry": 0.62}, "Si2": {"Vzz_1e21_V_per_m2": 2.55, "asymmetry": 0.66}}}, "structure": {"cell": {"a": 3.674, "b": 9.287, "c": 12.094}, "sites": [["Ti", "4c", 0, 0.0153, 0.25], ["Ti", "8f", 0, 0.2933, 0.1015], ["Rh", "4a", 0, 0, 0], ["Si", "4c", 0, 0.7413, 0.25], ["Si", "8f", 0, 0.4154, 0.5994]], "relaxed_in": "r²SCAN", "starting_structure": "a calculated one from the Alexandria database"}, "ground_state": {"method": "r²SCAN", "program": "dft", "energy_above_hull_meV_per_atom": 51, "magnetic_order": "none"}, "notes_on_the_results": {"notes": ["At Rh, Si1 and Si2, a coarser mesh of k-points may change the gradient by up to a quarter, or by 0.04 × 10²¹ V/m² where it is small.", "Where the asymmetry is near 1, Vzz's sign and axis say little."]}, "run_times": {"this_property": ["r²SCAN single point with electric field gradients, 2 runs (14 atoms): 10 s (480 k-points) and 18 s (882 k-points) on 16 vCPUs (AMD EPYC)."]}}